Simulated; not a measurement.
{"formula": "RaGdMn2O5", "space_group": "P4/mmm", "property": "Bader charges", "method": {"name": "r²SCAN+U (U = 1.7 eV on Mn), with Bader's analysis of the density", "program": "our DFT code", "known_error": "In our tests on over 100 crystals, our DFT code's and VASP's mean charges of an element differed by 0.01 e in the median, and by about 0.3 e at most, in perchlorates, where our DFT code's match a calculation with all the electrons."}, "notes": ["Sites are numbered by element in the order of the structure's list, and are given only where an element's atoms differ by 0.05 e or more.", "A Bader charge is not an oxidation state: in a salt it's usually smaller, and in an alloy it also counts how the atoms share the space.", "Our own script averages the atoms' charges, and gives any maximum of the density on a bond between two like atoms of a non-metal or metalloid to those atoms.", "Electrons between the atoms, as in an electride, count as an atom's unless the density has a maximum there.", "The values leave out spin–orbit coupling.", "The remaining notes are on the crystal's structure and ground state.", "Nearly all the compounds of Ra from which the hull is built are copies of like elements' compounds, so a missing competing phase is likelier than usual.", "r²SCAN+U can choose the wrong magnetic order, or give one to a crystal that really has none."], "caution": "The crystal's structure or ground state is in some doubt; see the notes after the results.", "values": {"mean_charges_e": {"Ra": 1.59, "Gd": 2.16, "Mn": 1.58, "O": -1.38}, "charges_of_unlike_sites_e": {"O1": -1.44, "O2": -1.37}, "mean_basin_volumes_Å3": {"Ra": 24.5, "Gd": 14.0, "Mn": 9.6, "O": 12.8}}, "structure": {"cell": {"a": 3.977, "c": 7.703}, "sites": [["Ra", "1a", 0, 0, 0], ["Gd", "1b", 0, 0, 0.5], ["Mn", "2h", 0.5, 0.5, 0.2668], ["O", "1c", 0.5, 0.5, 0], ["O", "4i", 0, 0.5, 0.3141]], "relaxed_in": "r²SCAN+U (U = 1.7 eV on Mn)", "starting_structure": "a calculated one, made by putting other elements into a structure from the Materials Project or the Crystallography Open Database, with its cell estimated from like compounds, by learned potentials and a fit to DFT's volumes"}, "ground_state": {"method": "r²SCAN+U", "program": "our DFT code", "energy_above_hull_meV_per_atom": 0, "magnetic_order": "ferrimagnetic", "kind_of_order_is_decided_in_this_method": false}, "notes_on_the_results": {"notes": ["The remaining notes are on the crystal's structure and ground state.", "The magnetic order is undecided, since most of the net moment is that of Gd spins, alone or in chains or layers, on which the other spins' couplings largely cancel, and no order was obtained that differs only in that these alternate.", "The crystal comes out as a metal with its U, which suits insulators: a U favours moments, and an order of charges or orbitals that would open a gap can be missed."]}, "run_times": {"this_property": ["Our DFT code, r²SCAN+U single point with Bader charges (9 atoms, 810 k-points, spin-polarised): 3.4 min on 4 vCPUs (Intel Xeon)."]}}